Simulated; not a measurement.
{"formula": "C7H8CuIN2O", "space_group": "P-1", "property": "band gap under pressure", "method": {"name": "r²SCAN+rVV10, from cells of slightly less and more volume with the shape and atoms relaxed, at 0 K", "program": "dft", "known_error": "In our tests of r²SCAN on nine mostly stiff crystals without moments, the gap's dE/d ln V was on average 1.0 eV from the measured one and its dE/dP 7 meV per GPa, though a soft crystal's error per GPa can be many times that."}, "notes": ["Its molecules, chains or layers are only weakly bound to one another, so the modulus, and any slope per GPa, is rough.", "The slopes leave out spin–orbit coupling, which can change them.", "The remaining notes are on the crystal's structure and ground state.", "r²SCAN binds monovalent Cu in halides too weakly against divalent Cu and the metal, by 0.3 to 0.5 eV for each Cu atom in our tests against measurement. So it makes the real CuCl, CuBr and CuI unstable, and halides with less Cu too stable.", "r²SCAN+rVV10 puts Cu's and Ag's filled d levels too high, so such a compound's gap is typically 0.6 to 1.1 eV too narrow, and can close."], "caution": "Some of these results are doubtful; see the notes after them.", "structure": {"cell": {"a": 7.392, "b": 7.89, "c": 8.77, "alpha": 111.71, "beta": 99.87, "gamma": 107.61}, "sites": [["N", "2i", 0.1653, 0.133, 0.4091], ["N", "2i", 0.2528, 0.6338, 0.706], ["H", "2i", 0.0388, 0.7447, 0.1802], ["H", "2i", 0.104, 0.6895, 0.52], ["H", "2i", 0.205, 0.2725, 0.9099], ["H", "2i", 0.1276, 0.2538, 0.6997], ["H", "2i", 0.1907, 0.0747, 0.0474], ["H", "2i", 0.3607, 0.881, 0.1373], ["H", "2i", 0.3907, 0.1286, 0.5404], ["H", "2i", 0.396, 0.6018, 0.9113], ["Cu", "2i", 0.3073, 0.4264, 0.5296], ["C", "2i", 0.0034, 0.9829, 0.7138], ["C", "2i", 0.0784, 0.2034, 0.7922], ["C", "2i", 0.1209, 0.8868, 0.7748], ["C", "2i", 0.1529, 0.7315, 0.6574], ["C", "2i", 0.2031, 0.9479, 0.9514], ["C", "2i", 0.2991, 0.842, 0.0017], ["C", "2i", 0.3191, 0.6858, 0.8763], ["O", "2i", 0.2599, 0.0246, 0.4586], ["I", "2i", 0.3392, 0.5466, 0.2857]], "relaxed_in": "r²SCAN+rVV10", "starting_structure": "a measured one from the Crystallography Open Database"}, "values": {"gap_slope_with_pressure_meV_per_GPa": 11.6, "gap_slope_with_log_volume_eV": -0.14, "least_direct_gap_slope_with_log_volume_eV": 0.65, "hydrostatic_bulk_modulus_GPa": 12.2}, "ground_state": {"method": "r²SCAN+rVV10", "program": "dft", "energy_above_hull_meV_per_atom": 277, "band_gap_eV": 1.71, "band_gap_with_spin_orbit_eV": 1.69, "magnetic_order": "none"}, "notes_on_the_results": {"notes": ["With 2% less and more volume (steps of 0.02 in ln V), and the shape and atoms relaxed, the pressure changes by +0.26 and −0.22 GPa, which is a bulk modulus of 12.2 GPa. Each 1% of volume changes a by 0.53%, b by 0.10% and c by 0.32%, and the angles too.", "The r²SCAN+rVV10 gap changes by +2 meV when squeezed and by −3 meV when stretched, so dE/d ln V is −0.14 eV and dE/dP is 11.6 meV per GPa.", "The least direct gap changes by −14 meV when squeezed and by +12 meV when stretched, so its dE/d ln V is 0.65 eV and its dE/dP is −53.6 meV per GPa.", "A slope of under 1 eV in the volume is within the method's error, so even its sign is unsure."]}, "run_times": {"this_property": ["r²SCAN+rVV10 relaxation in a fixed cell, 11 runs (40 atoms, 96 k-points): from 26 s (1 step) to 82 s (10 steps) on 16 vCPUs (AMD EPYC), summing to 11 min.", "r²SCAN+rVV10 single point with band energies, 3 runs (40 atoms, bands at 54 k-points): from 13 s to 17 s (both of those: 3×3×3 k-mesh) on 16 vCPUs (AMD EPYC), summing to 46 s.", "Together these used 3.2 vCPU-hours."]}}